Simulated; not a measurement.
{"formula": "K2U2ZrSe6", "space_group": "C2/m", "property": "band gap", "method": {"name": "HSE06, without phonons or spin–orbit coupling", "program": "dft", "known_error": "We have no test on such magnets, and in our tests on four magnetic dioxides of actinides HSE06 missed the measured gap by 0.3 eV on average."}, "notes": ["The least direct gap is taken within one spin.", "HSE06 with spin–orbit coupling isn't set up here for magnets.", "Spin–orbit coupling, which is left out, splits a partly filled f shell, and may change this gap markedly.", "Coordinates of k are in the reciprocal axes of the conventional cell.", "The remaining notes are on the crystal's structure and ground state.", "A partly filled 5f shell has several states in r²SCAN, and a calculation can end in one that is up to 0.1 eV per atom above the lowest, with another gap and another ranking of the magnetic orders.", "The ground state's moments on uranium are the spins alone, without the orbital moments that spin–orbit coupling brings. The real moments on uranium, and their order, may be quite different, or they may vanish.", "r²SCAN puts the filled 5f levels of uranium too high and the empty ones too low, which can close a gap, and then makes its magnetic order unreliable.", "r²SCAN+rVV10 can give a metal moments that are too large, or that the real one lacks, and can choose the wrong order."], "caution": "The crystal's structure or ground state is in some doubt; see the notes after the results.", "structure": {"cell": {"a": 7.144, "b": 12.231, "c": 8.086, "beta": 107.42}, "sites": [["K", "4g", 0, 0.1709, 0], ["U", "4h", 0, 0.3335, 0.5], ["Zr", "2c", 0, 0, 0.5], ["Se", "4i", 0.2434, 0, 0.2946], ["Se", "8j", 0.229, 0.1571, 0.7064]], "relaxed_in": "r²SCAN+rVV10", "starting_structure": "a calculated one from the Alexandria database"}, "values": {"band_gap_eV": 0.31, "gap_type": "indirect", "valence_top_at": "Γ", "conduction_bottom_at": "zone-boundary point k = (0, 1, 0)", "least_direct_gap_eV": 0.47, "least_direct_gap_at": "zone-boundary point k = (0, 1, 0)", "band_gap_with_spin_orbit_eV": null}, "ground_state": {"method": "r²SCAN+rVV10", "program": "dft", "energy_above_hull_meV_per_atom": 18, "band_gap_eV": 0.0, "band_gap_with_spin_orbit_eV": 0.0, "magnetic_order": "ferromagnetic", "kind_of_order_is_decided_in_this_method": false}, "notes_on_the_results": {"notes": ["Both edges belong to the majority spin.", "The remaining notes are on the crystal's structure and ground state.", "The magnetic order is undecided, since an order that lay near or below parallel spins in rougher runs has no final run on this structure.", "The ground state's bands, in r²SCAN+rVV10, touch or overlap only slightly, and that functional can close a real gap.", "Spin–orbit coupling takes the ground state's density of states at the Fermi level from 0.10 to 0.13 per eV per atom."]}, "run_times": {"this_property": ["HSE06 single point with band energies, 3 runs (11 atoms, 48 k-points, spin-polarised): from 14 min (bands at 8 k-points) to 64 min (bands at 7 k-points) on 32 vCPUs (Intel Xeon), summing to 2.0 h.", "PBEsol+U single point, 2 runs (11 atoms, 8 k-points, spin-polarised): 13 s to 2.6 min each on 4 vCPUs (Intel Xeon).", "PBEsol+U search for the lowest filling of the orbitals (11 atoms, 8 k-points, spin-polarised, light settings): 1.9 min on 4 vCPUs (Intel Xeon).", "Together these used 64 vCPU-hours."]}}